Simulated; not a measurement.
{"formula": "LaCoRu", "space_group": "Imma", "property": "Mössbauer parameters", "of": {"nucleus": "99Ru"}, "method": {"name": "r²SCAN", "program": "dft", "known_error": "In our tests its isomer shifts missed 11 measured ones by 0.06 mm/s on average, of a range of 1.9."}, "notes": ["The parameters are for atoms at rest. Velocities are for the γ ray of 89.4 keV. The coupling is eQVzz, for the excited level's tabulated quadrupole moment Q of +231 mb (Stone, IAEA, INDC(NDS)-0833, 2021).", "The hyperfine field rests on the calculated magnetic order, leaves out its orbital and dipolar parts, which can be as large, and isn't given as a value. In our tests on two oxides, with parallel spins, it was 0.9 and 2.9 times the measured one.", "The isomer shift is against Ru metal, from the density at the nucleus by a straight line that is fitted to the measured shifts of 11 sites. Four of those are complex ions, which we calculated in salts of our own choice. We haven't compared this nucleus's calculated couplings with measured ones.", "The gradients are those of the magnetic state, whose order, uneven filling of the orbitals or slight distortion can give a site a gradient or an asymmetry that the structure's symmetry forbids.", "Where the asymmetry is near 1, the signs and Vzz's axis say little.", "The remaining notes are on the crystal's structure and ground state.", "r²SCAN puts the magnetic metals Cr, Fe and Co too low in energy beside many of their compounds, so one that has been made can seem unstable, most of all where that element is among its competing phases.", "r²SCAN can give a metal moments that are too large, or that the real one lacks, and can choose the wrong order."], "caution": "The crystal's structure or ground state is in some doubt; see the notes after the results.", "structure": {"cell": {"a": 5.518, "b": 5.816, "c": 6.825}, "sites": [["La", "4e", 0, 0.25, 0.6141], ["Co", "4a", 0, 0, 0], ["Ru", "4c", 0.25, 0.25, 0.25]], "relaxed_in": "r²SCAN", "starting_structure": "a calculated one from the Alexandria database"}, "values": {"sites": {"Ru": {"isomer_shift_mm_per_s": 0.02, "quadrupole_coupling_mm_per_s": -0.73, "Vzz_1e21_V_per_m2": -9.38, "asymmetry": 0.81, "Vzz_axis": "at 40° to its shortest bond (to Co)", "contact_hyperfine_field_T": null}}}, "ground_state": {"method": "r²SCAN", "program": "dft", "energy_above_hull_meV_per_atom": 74, "magnetic_order": "ferromagnetic"}, "notes_on_the_results": {"notes": ["At Ru the calculation gives a contact hyperfine field of −26.9 T, counted as positive along the crystal's net spin moment.", "By Löwdin's projections, Ru's d orbitals hold 7.42 electrons, and dxy + dx²−y² − (dxz + dyz)/2 − dz² is +0.19, with z along the axis of Vzz. These counts move charge from anions to cations, so they compare only between sites with like neighbours, and to about 0.03 electron. A positive imbalance makes Vzz more positive, but uneven p orbitals, which aren't counted, often outweigh it.", "The remaining notes are on the crystal's structure and ground state.", "The crystal's relaxation moved far from the starting structure."]}, "run_times": {"this_property": ["r²SCAN single point with electric field gradients, 2 runs (6 atoms, spin-polarised): 52 s (12×12×12 k-mesh) and 2.1 min (4,000 k-points) on 16 vCPUs (AMD EPYC).", "r²SCAN single point (6 atoms, 864 k-points, spin-polarised): 32 s on 16 vCPUs (AMD EPYC).", "Together these used 57 vCPU-minutes."]}}